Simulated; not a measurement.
{"formula": "Mg8PdCu2", "space_group": "C2/m", "property": "optical response and colour of a metal", "method": {"name": "r²SCAN", "program": "dft", "known_error": "In our tests on 21 metals, its reflectance near 633 nm missed the measured one by 4 percentage points in the median, but by 19 to 28 in copper, TiN and AuAl₂, and in an earlier test by 38 in VN."}, "notes": ["The spectrum is that of independent particles, without local fields or spin–orbit coupling. The free electrons' damping isn't calculated, but taken as 0.1 eV. The transitions between bands are smeared by 0.1 eV, and their lifetimes, which would smooth peaks and dips, are left out.", "A reflectance is a flat surface's at normal incidence, and the colour is that of its mirror reflection in daylight. They and ε are means over polarisations. The film is free-standing and has that mean ε, and the sunlight is AM1.5G. The sphere is far smaller than the wavelength, and a value for a range is a mean over photon energy. The dip is the lowest clear local minimum from 390 to 750 nm, and its place is only rough.", "The lowest plasmon is taken as the first energy at which ε₁ rises through zero with an ε₂ under 2, or under 5 if that zero is sharp. The strongest peak of energy loss can lie far higher. Over 8 eV ε₁ often grazes zero, so the plasmon can be many eV wide, and another zero could have counted. Its energy hasn't been tested against measurement."], "structure": {"cell": {"a": 15.043, "b": 4.517, "c": 6.494, "beta": 112.42}, "sites": [["Mg", "4i", 0.1027, 0, 0.4466], ["Mg", "4i", 0.1683, 0, 0.9385], ["Mg", "4i", 0.3138, 0, 0.7315], ["Mg", "4i", 0.4749, 0, 0.225], ["Pd", "2a", 0, 0, 0], ["Cu", "4i", 0.3174, 0, 0.3233]], "relaxed_in": "r²SCAN", "starting_structure": "a calculated one from the Alexandria database"}, "values": {"unscreened_plasma_energy_of_free_electrons_eV": 6.35, "least_unscreened_plasma_energy_over_polarisations_eV": 5.59, "polarisation_of_plasmon_and_onset": "in the direction in which the crystal conducts best", "lowest_plasmon_eV": 11.43, "interband_onset_eV": null, "reflectance_percent": {"450 nm": 78, "550 nm": 79, "633 nm": 79, "650 nm": 78}, "permittivity_at_633_nm": {"ε1": -23, "ε2": 19}, "dip_in_reflectance": {"wavelength_nm": 740, "reflectance_percent": 73}, "interband_ε2": {"0.5 eV": 119, "0.75 eV": 51, "1 eV": 27, "1.25 eV": 20, "1.5 eV": 20, "2 eV": 16, "3 eV": 5.7, "5 eV": 2.0}, "plasmonic_quality_−ε1/ε2_at_633_nm": 1.2, "colour_CIELAB": {"L*": 91, "a*": 1, "b*": 1, "C*": 1}, "sunlight_absorbed_by_an_opaque_piece_percent": 19, "daylight_through_a_10_nm_film_percent": 24, "width_of_hyperbolic_range_eV": 0.0, "absorption_of_a_small_sphere_in_water_um2_per_um3": {"400 to 700 nm": 12, "700 to 1350 nm": 3.0}, "mean_interband_ε2_from_800_to_2500_nm": 40}, "ground_state": {"method": "r²SCAN", "program": "dft", "energy_above_hull_meV_per_atom": 56, "magnetic_order": "none"}, "notes_on_the_results": {"notes": ["The free electrons' plasma energy is 6.35 eV (6.8 at 9° from c, 6.6 along b and 5.6 nearly perpendicular to the bc plane). The plasmon is given for light polarised in the direction in which the crystal conducts best. With the transitions between bands, the lowest plasmon lies at 11.43 eV, where that polarisation's ε₁ rises through zero and ε₂, with the free electrons' part, is 0.59.", "For light polarised in the direction in which the crystal conducts best, the ε₂ of the transitions between bands is already over 1 at 0.3 eV, the lowest energy that is looked at, so no onset is given. A clear window, in which it stays under 1 just above the plasmon, is looked for only where the plasmon lies under 5 eV.", "At 633 nm, depending on the polarisation, the reflectance runs from 75 to 84%, a contrast of 9 points.", "The absorption of a small sphere of it in water has no strong, clear peak between 0.5 and 5 eV, but rises to 265 μm² per μm³ by 5 eV. The sphere's plasmon needs ε₁ near −3.5 and a small ε₂."]}, "run_times": {"this_property": ["r²SCAN single point with independent-particle optics (11 atoms, 320 k-points, 80-point k-mesh for the optics, 135 bands, k·p interpolation between the k-points): 37 s on 16 vCPUs (AMD EPYC)."]}}